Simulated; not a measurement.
{"material": "amorphous Hf₂La₂O₇ on Si", "family": "amorphous insulators on silicon, germanium and other cubic channels", "design": {"channel": "Si", "host": "Hf", "guest": "La", "share": 0.5, "nitrogen": 0}, "what": "one periodic stack of partly crystallised Hf₂La₂O₇ and Si(001), with two interfaces", "formula": "Hf20La20O86Si88", "method": "A stack is periodic, with two abrupt interfaces on Si(001), and has no native oxide, interlayer, hydrogen or fixed charge. The insulator has just enough extra anions to take the electrons of the faces' cut bonds. The insulator was melted and quenched between the faces by the learned potential PET-MAD, with every mass set to 25 u, under restraints that keep the channel whole, its back bonds free of anions, the anions apart and the film unpolarised. Then r²SCAN relaxed it for up to about eight steps at one k-point, with the channel's inner planes held, and lined up the two sides by the potentials at their atoms. The insulator's edges are medians over 6 cells of the glass alone, which PET-MAD quenched and r²SCAN relaxed. They are from PBE0 with 1/ε∞ of exact exchange, in one snapshot of PET-MAD's zero-point and 300 K vibrations. The channel's edges are HSE06's at r²SCAN's lattice, with the valence edge raised as spin–orbit coupling raises r²SCAN's. The code is our DFT code, but for the channel's lattice and spin–orbit shift and the glass's ε∞, which are VASP's.", "check_against_measurements": {"summary": "This method failed its check, against internal photoemission from one group on 12 channels and photoemission from seven groups on silicon. Between channels, a change in the insulator's conduction edge over the channel's valence edge was 0.68 eV off (root mean square), where 0.5 was allowed and predicting no change gives 0.70. A change of insulator was 0.69 eV off for electrons, against 0.64, and 0.87 for holes, against 0.92. Without silica, both were about twice as far off as predicting no change. Against internal photoemission, the conduction edges of insulators other than silica lay 0.5 eV too low on silicon, on average, and 0.5 eV too high on germanium. Barriers for holes were 0.7 eV too high on average, and Al₂O₃'s and HfO₂'s on silicon 0.9 to 2.3 eV too high. Nine of the alloy channels weren't compared, SiGe among them. The channel's gap, which the barrier for electrons subtracts, is unchecked, as are the density, the permittivity and the bonds.", "properties": {}}, "caveats": ["The potential feels no long-range field, and it sets where the ions near the interface end up, and so the interface's dipole. Melting eight pairs again in r²SCAN moved their mean barriers by up to 0.7 eV, and the standard errors leave that out.", "A stack has a gap if r²SCAN gives it over 0.3 eV at its one k-point. The others are averaged in, and the mean is unsound if they are the majority.", "By our own rule, a cell is partly crystallised if its cations' strongest Bragg peak is over half a perfect crystal's. Glassy ones have 0.15 to 0.4 of it, and some lie between.", "The hybrid's gaps of these glasses can miss those of real films by about 2 eV either way. Silica's is 9.9 eV against a measured 8.9 (Afanas'ev and Stesmans, 2000)."], "against_photoemission": "This very pair wasn't compared. In the check's Al₂Hf₂O₇ on Si, the insulator's conduction edge over the channel's valence edge is 0.76 eV below one group's measured value, and the barrier for holes is 1.77 eV above one group's measured value. In the check's AlLaO₃ on Si, the insulator's conduction edge over the channel's valence edge is within 0.1 eV of one group's measured value, and the barrier for holes is 0.36 eV above what follows from that group's gap of the insulator. In the check's HfO₂ on Si, the insulator's conduction edge over the channel's valence edge is 0.65 eV below the median of 3 series of measurements (whose values span 0.1 eV), and the barrier for holes is 1.12 eV above the median of 6 series of measurements (whose values span 0.6 eV). In the check's Hf₀.₇Si₀.₃O₂ on Si, the insulator's conduction edge over the channel's valence edge is 0.37 eV below the median of 2 series of measurements (whose values span 0.5 eV), and the barrier for holes is 1.20 eV above the median of 2 series of measurements (whose values span 0.6 eV). In the check's Hf₀.₉Si₀.₁O₂ on Si, the insulator's conduction edge over the channel's valence edge is 0.25 eV below one group's measured value, and the barrier for holes is 0.63 eV above one group's measured value. In the check's LaLuO₃ on Si, the insulator's conduction edge over the channel's valence edge is 0.12 eV below one group's measured value, and the barrier for holes is 0.21 eV above what follows from that group's gap of the insulator. In the check's LaScO₃ on Si, the insulator's conduction edge over the channel's valence edge is 0.18 eV below one group's measured value, and the barrier for holes is within 0.1 eV of what follows from that group's gap of the insulator. This design may miss by another amount.", "this_stack": {"electron_barrier_ev": 1.598, "hole_barrier_ev": 3.049, "r2scan_gap_at_one_k_point_ev": 1.237}, "mean_of_all_stacks": {"electron_barrier_ev": 1.692, "hole_barrier_ev": 2.958, "percent_with_a_gap": 90.0}, "partly_crystallised": true, "strongest_bragg_peak_of_the_cations": 0.505, "mean_atom_of_the_channel_faces": {"bonds_to_insulator_anions": 2.0, "bonds_to_insulator_cations": 0.0, "bonds_along_the_face": 0.0, "share_with_under_four_bonds": 0.0}, "largest_force_left_ev_angstrom": 0.1, "quench_ps": 14.1, "structure_from_learned_potential": {"lattice_angstrom": [[10.88, 0.0, 0.0], [0.0, 10.88, 0.0], [0.0, 0.0, 31.776]], "sites_fractional": [["Si", 0.9817, 0.9671, 0.4268], ["Si", 0.2717, 0.2832, 0.4311], ["Si", 0.003, 0.5238, 0.4296], ["Si", 0.216, 0.725, 0.4321], ["Si", 0.523, 0.0239, 0.4255], ["Si", 0.7379, 0.2204, 0.4219], ["Si", 0.5129, 0.4679, 0.43], ["Si", 0.7632, 0.7702, 0.4308], ["Si", 0.121, 0.3805, 0.3883], ["Si", 0.3705, 0.1298, 0.3876], ["Si", 0.1224, 0.8622, 0.3841], ["Si", 0.3834, 0.6241, 0.3941], ["Si", 0.6319, 0.3658, 0.3809], ["Si", 0.8821, 0.1136, 0.383], ["Si", 0.6249, 0.8745, 0.3854], ["Si", 0.8695, 0.6316, 0.3858], ["Si", 0.0031, 0.251, 0.3435], ["Si", 0.2486, 0.9989, 0.3443], ["Si", 0.9959, 0.7468, 0.3408], ["Si", 0.2539, 0.504, 0.3457], ["Si", 0.4957, 0.2467, 0.3413], ["Si", 0.7495, 0.9962, 0.3413], ["Si", 0.4966, 0.7474, 0.3451], ["Si", 0.7523, 0.5016, 0.3421], ["Si", 0.125, 0.125, 0.2996], ["Si", 0.375, 0.375, 0.2996], ["Si", 0.125, 0.625, 0.2996], ["Si", 0.375, 0.875, 0.2996], ["Si", 0.625, 0.125, 0.2996], ["Si", 0.875, 0.375, 0.2996], ["Si", 0.625, 0.625, 0.2996], ["Si", 0.875, 0.875, 0.2996], ["Si", 0.0, 0.0, 0.2568], ["Si", 0.25, 0.25, 0.2568], ["Si", 0.0, 0.5, 0.2568], ["Si", 0.25, 0.75, 0.2568], ["Si", 0.5, 0.0, 0.2568], ["Si", 0.75, 0.25, 0.2568], ["Si", 0.5, 0.5, 0.2568], ["Si", 0.75, 0.75, 0.2568], ["Si", 0.125, 0.375, 0.214], ["Si", 0.375, 0.125, 0.214], ["Si", 0.125, 0.875, 0.214], ["Si", 0.375, 0.625, 0.214], ["Si", 0.625, 0.375, 0.214], ["Si", 0.875, 0.125, 0.214], ["Si", 0.625, 0.875, 0.214], ["Si", 0.875, 0.625, 0.214], ["Si", 0.0, 0.25, 0.1712], ["Si", 0.25, 0.0, 0.1712], ["Si", 0.0, 0.75, 0.1712], ["Si", 0.25, 0.5, 0.1712], ["Si", 0.5, 0.25, 0.1712], ["Si", 0.75, 0.0, 0.1712], ["Si", 0.5, 0.75, 0.1712], ["Si", 0.75, 0.5, 0.1712], ["Si", 0.125, 0.125, 0.1284], ["Si", 0.375, 0.375, 0.1284], ["Si", 0.125, 0.625, 0.1284], ["Si", 0.375, 0.875, 0.1284], ["Si", 0.625, 0.125, 0.1284], ["Si", 0.875, 0.375, 0.1284], ["Si", 0.625, 0.625, 0.1284], ["Si", 0.875, 0.875, 0.1284], ["Si", 0.9992, 0.0021, 0.0845], ["Si", 0.2514, 0.2477, 0.0848], ["Si", 0.0025, 0.5008, 0.0858], ["Si", 0.2466, 0.7493, 0.0853], ["Si", 0.5028, 0.9996, 0.0843], ["Si", 0.7457, 0.2502, 0.0845], ["Si", 0.5049, 0.498, 0.0857], ["Si", 0.7453, 0.7509, 0.0857], ["Si", 0.1272, 0.3754, 0.0427], ["Si", 0.3805, 0.1263, 0.0412], ["Si", 0.1261, 0.8784, 0.0412], ["Si", 0.3754, 0.62, 0.0452], ["Si", 0.6267, 0.3778, 0.0395], ["Si", 0.8698, 0.1255, 0.0416], ["Si", 0.6227, 0.8708, 0.0397], ["Si", 0.8706, 0.6239, 0.0451], ["Si", 0.9781, 0.2737, 0.0025], ["Si", 0.275, 0.9823, 0.9993], ["Si", 0.9758, 0.766, 0.0038], ["Si", 0.2763, 0.4776, 0.001], ["Si", 0.484, 0.2706, 0.997], ["Si", 0.7669, 0.9795, 0.9978], ["Si", 0.471, 0.7593, 0.9998], ["Si", 0.7735, 0.4855, 0.9976], ["O", 0.2339, 0.0329, 0.9545], ["O", 0.8752, 0.7531, 0.5514], ["Hf", 0.065, 0.5607, 0.9164], ["O", 0.5033, 0.3787, 0.5891], ["La", 0.543, 0.1699, 0.8065], ["O", 0.6665, 0.274, 0.5299], ["O", 0.9937, 0.9934, 0.5533], ["Hf", 0.7015, 0.7315, 0.5386], ["O", 0.1847, 0.1633, 0.8753], ["O", 0.3976, 0.167, 0.7334], ["O", 0.0812, 0.489, 0.5892], ["O", 0.902, 0.5748, 0.6578], ["O", 0.6797, 0.6889, 0.8615], ["La", 0.3624, 0.2869, 0.8947], ["O", 0.1115, 0.3754, 0.6711], ["Hf", 0.9052, 0.9909, 0.8448], ["O", 0.1795, 0.6712, 0.8898], ["O", 0.9054, 0.8223, 0.8669], ["O", 0.8146, 0.2525, 0.9012], ["Hf", 0.7791, 0.5577, 0.7024], ["O", 0.0368, 0.0101, 0.4721], ["Hf", 0.6549, 0.1393, 0.9059], ["O", 0.8706, 0.8691, 0.987], ["O", 0.056, 0.6949, 0.7761], ["O", 0.0343, 0.2136, 0.961], ["O", 0.7134, 0.3601, 0.627], ["O", 0.2567, 0.2793, 0.5729], ["La", 0.0031, 0.6885, 0.6009], ["O", 0.864, 0.8804, 0.4432], ["O", 0.8096, 0.2652, 0.4641], ["O", 0.28, 0.0005, 0.5333], ["O", 0.9077, 0.9077, 0.7862], ["O", 0.5226, 0.3597, 0.7641], ["O", 0.9359, 0.4825, 0.4737], ["Hf", 0.1651, 0.1637, 0.811], ["O", 0.9064, 0.5793, 0.8866], ["O", 0.9841, 0.0386, 0.8991], ["O", 0.2899, 0.5268, 0.7506], ["O", 0.419, 0.4933, 0.8874], ["O", 0.2629, 0.829, 0.7384], ["La", 0.1102, 0.4116, 0.522], ["O", 0.4257, 0.6049, 0.6163], ["Hf", 0.3572, 0.6406, 0.9125], ["Hf", 0.4809, 0.9447, 0.5295], ["O", 0.225, 0.8084, 0.4739], ["O", 0.4981, 0.0633, 0.8804], ["O", 0.3715, 0.3687, 0.9823], ["Hf", 0.9341, 0.0103, 0.6142], ["O", 0.5915, 0.4587, 0.4738], ["La", 0.1286, 0.1691, 0.7026], ["O", 0.7042, 0.5334, 0.551], ["Hf", 0.1815, 0.8496, 0.6783], ["O", 0.873, 0.4217, 0.7298], ["Hf", 0.4056, 0.9761, 0.7303], ["La", 0.8119, 0.9903, 0.7269], ["O", 0.9104, 0.3426, 0.5442], ["Hf", 0.8736, 0.288, 0.777], ["La", 0.9389, 0.3555, 0.623], ["La", 0.8668, 0.6717, 0.8121], ["O", 0.4906, 0.1244, 0.5523], ["O", 0.3133, 0.5239, 0.5407], ["Hf", 0.3561, 0.6905, 0.5633], ["O", 0.494, 0.6918, 0.9548], ["Hf", 0.0031, 0.2251, 0.9001], ["O", 0.7259, 0.0319, 0.8552], ["La", 0.0922, 0.5285, 0.7244], ["O", 0.4211, 0.8888, 0.5902], ["Hf", 0.607, 0.5265, 0.6097], ["La", 0.8243, 0.0805, 0.5147], ["La", 0.4129, 0.6279, 0.7012], ["La", 0.431, 0.3301, 0.5199], ["La", 0.5688, 0.2511, 0.6984], ["O", 0.589, 0.0245, 0.7097], ["O", 0.042, 0.9124, 0.713], ["O", 0.7136, 0.0161, 0.9518], ["O", 0.8227, 0.4293, 0.8153], ["O", 0.5376, 0.2246, 0.9519], ["O", 0.2788, 0.0065, 0.673], ["O", 0.6668, 0.9237, 0.536], ["O", 0.0197, 0.1523, 0.636], ["O", 0.3757, 0.8017, 0.8825], ["O", 0.201, 0.663, 0.6706], ["Hf", 0.3442, 0.3519, 0.7554], ["O", 0.2301, 0.2689, 0.4799], ["O", 0.7763, 0.6905, 0.7417], ["O", 0.5285, 0.1354, 0.6341], ["O", 0.1829, 0.7619, 0.5582], ["O", 0.6338, 0.1216, 0.4408], ["O", 0.0957, 0.3892, 0.899], ["O", 0.8851, 0.3862, 0.9875], ["O", 0.334, 0.256, 0.8159], ["O", 0.4581, 0.8279, 0.6902], ["O", 0.068, 0.8819, 0.6288], ["O", 0.0014, 0.6951, 0.9591], ["La", 0.1787, 0.9256, 0.8967], ["O", 0.1087, 0.9673, 0.8288], ["Hf", 0.6301, 0.2236, 0.5904], ["O", 0.9394, 0.1615, 0.7316], ["La", 0.2781, 0.4299, 0.6228], ["O", 0.5823, 0.283, 0.8686], ["O", 0.1204, 0.6107, 0.4457], ["O", 0.145, 0.3054, 0.7643], ["O", 0.4757, 0.957, 0.7882], ["O", 0.2342, 0.5516, 0.9582], ["La", 0.5429, 0.8704, 0.8506], ["Hf", 0.7741, 0.41, 0.5073], ["Hf", 0.1034, 0.8745, 0.7721], ["O", 0.7257, 0.1905, 0.7675], ["O", 0.8094, 0.9397, 0.654], ["O", 0.7883, 0.1176, 0.5876], ["O", 0.205, 0.0498, 0.763], ["O", 0.3821, 0.3762, 0.6895], ["O", 0.613, 0.5412, 0.6754], ["O", 0.717, 0.7112, 0.4743], ["Hf", 0.1378, 0.909, 0.5186], ["O", 0.3943, 0.3741, 0.4404], ["O", 0.974, 0.1885, 0.8244], ["La", 0.7119, 0.4503, 0.8778], ["O", 0.467, 0.9689, 0.4681], ["La", 0.7917, 0.7398, 0.9215], ["La", 0.5922, 0.9035, 0.6403], ["La", 0.3171, 0.0878, 0.6008], ["O", 0.3684, 0.8658, 0.9896], ["O", 0.651, 0.7102, 0.6021], ["O", 0.7317, 0.5428, 0.9529], ["O", 0.4905, 0.7484, 0.5269]]}, "structure_after_r2scan": {"lattice_angstrom": [[10.88, 0.0, 0.0], [0.0, 10.88, 0.0], [0.0, 0.0, 31.776]], "sites_fractional": [["Si", 0.9808, 0.969, 0.4261], ["Si", 0.2723, 0.2867, 0.4305], ["Si", 0.0047, 0.5261, 0.4284], ["Si", 0.2163, 0.7266, 0.4317], ["Si", 0.5234, 0.0264, 0.4247], ["Si", 0.7374, 0.2228, 0.4214], ["Si", 0.5124, 0.4716, 0.4285], ["Si", 0.7638, 0.7723, 0.4301], ["Si", 0.1208, 0.3813, 0.3879], ["Si", 0.3702, 0.132, 0.3876], ["Si", 0.123, 0.8637, 0.3841], ["Si", 0.3837, 0.627, 0.394], ["Si", 0.6321, 0.3682, 0.3804], ["Si", 0.8823, 0.1163, 0.383], ["Si", 0.6242, 0.8757, 0.3854], ["Si", 0.8699, 0.6336, 0.3855], ["Si", 0.0035, 0.2517, 0.343], ["Si", 0.2493, 0.9998, 0.3441], ["Si", 0.9969, 0.7482, 0.3405], ["Si", 0.2543, 0.5051, 0.3456], ["Si", 0.496, 0.2476, 0.3411], ["Si", 0.7501, 0.9969, 0.3413], ["Si", 0.4973, 0.7485, 0.3445], ["Si", 0.7534, 0.5024, 0.3417], ["Si", 0.125, 0.125, 0.2996], ["Si", 0.375, 0.375, 0.2996], ["Si", 0.125, 0.625, 0.2996], ["Si", 0.375, 0.875, 0.2996], ["Si", 0.625, 0.125, 0.2996], ["Si", 0.875, 0.375, 0.2996], ["Si", 0.625, 0.625, 0.2996], ["Si", 0.875, 0.875, 0.2996], ["Si", 0.0, 0.0, 0.2568], ["Si", 0.25, 0.25, 0.2568], ["Si", 0.0, 0.5, 0.2568], ["Si", 0.25, 0.75, 0.2568], ["Si", 0.5, 0.0, 0.2568], ["Si", 0.75, 0.25, 0.2568], ["Si", 0.5, 0.5, 0.2568], ["Si", 0.75, 0.75, 0.2568], ["Si", 0.125, 0.375, 0.214], ["Si", 0.375, 0.125, 0.214], ["Si", 0.125, 0.875, 0.214], ["Si", 0.375, 0.625, 0.214], ["Si", 0.625, 0.375, 0.214], ["Si", 0.875, 0.125, 0.214], ["Si", 0.625, 0.875, 0.214], ["Si", 0.875, 0.625, 0.214], ["Si", 0.0, 0.25, 0.1712], ["Si", 0.25, 0.0, 0.1712], ["Si", 0.0, 0.75, 0.1712], ["Si", 0.25, 0.5, 0.1712], ["Si", 0.5, 0.25, 0.1712], ["Si", 0.75, 0.0, 0.1712], ["Si", 0.5, 0.75, 0.1712], ["Si", 0.75, 0.5, 0.1712], ["Si", 0.125, 0.125, 0.1284], ["Si", 0.375, 0.375, 0.1284], ["Si", 0.125, 0.625, 0.1284], ["Si", 0.375, 0.875, 0.1284], ["Si", 0.625, 0.125, 0.1284], ["Si", 0.875, 0.375, 0.1284], ["Si", 0.625, 0.625, 0.1284], ["Si", 0.875, 0.875, 0.1284], ["Si", 0.9986, 0.0029, 0.0848], ["Si", 0.2517, 0.2479, 0.0847], ["Si", 0.0022, 0.5017, 0.0861], ["Si", 0.2471, 0.7491, 0.0857], ["Si", 0.5011, 0.0005, 0.0841], ["Si", 0.7458, 0.2512, 0.0847], ["Si", 0.5049, 0.4983, 0.0859], ["Si", 0.7456, 0.7514, 0.0859], ["Si", 0.128, 0.378, 0.043], ["Si", 0.3785, 0.1263, 0.0401], ["Si", 0.1272, 0.8793, 0.0423], ["Si", 0.3764, 0.621, 0.0455], ["Si", 0.6283, 0.3804, 0.0396], ["Si", 0.8701, 0.1278, 0.0416], ["Si", 0.6227, 0.8716, 0.0401], ["Si", 0.8727, 0.6265, 0.0452], ["Si", 0.979, 0.2772, 0.0033], ["Si", 0.273, 0.9791, 0.9988], ["Si", 0.9772, 0.7708, 0.0047], ["Si", 0.2777, 0.4793, 0.0014], ["Si", 0.4853, 0.2725, 0.9977], ["Si", 0.766, 0.9818, 0.9987], ["Si", 0.4725, 0.7597, 0.0002], ["Si", 0.7758, 0.4899, 0.9979], ["O", 0.2247, 0.0194, 0.9534], ["O", 0.8743, 0.7646, 0.5498], ["Hf", 0.064, 0.5661, 0.9178], ["O", 0.504, 0.389, 0.5894], ["La", 0.5487, 0.1798, 0.8062], ["O", 0.6639, 0.2846, 0.5291], ["O", 0.9959, 0.002, 0.5532], ["Hf", 0.7008, 0.7398, 0.5377], ["O", 0.1858, 0.177, 0.8753], ["O", 0.3864, 0.181, 0.7292], ["O", 0.0791, 0.4984, 0.5883], ["O", 0.904, 0.5856, 0.6586], ["O", 0.6834, 0.71, 0.8607], ["La", 0.368, 0.2869, 0.895], ["O", 0.1113, 0.3836, 0.6707], ["Hf", 0.9074, 0.0001, 0.8448], ["O", 0.1789, 0.6713, 0.8894], ["O", 0.921, 0.8303, 0.8678], ["O", 0.8172, 0.2568, 0.9022], ["Hf", 0.7806, 0.5684, 0.7029], ["O", 0.0341, 0.0135, 0.4717], ["Hf", 0.6586, 0.1431, 0.9065], ["O", 0.8713, 0.8729, 0.988], ["O", 0.0559, 0.7041, 0.7753], ["O", 0.0383, 0.2177, 0.962], ["O", 0.7137, 0.3659, 0.6273], ["O", 0.2556, 0.2901, 0.5724], ["La", 0.0001, 0.6964, 0.6001], ["O", 0.8629, 0.8834, 0.4427], ["O", 0.807, 0.2707, 0.4638], ["O", 0.2802, 0.0067, 0.5317], ["O", 0.9094, 0.9187, 0.7863], ["O", 0.523, 0.3663, 0.7627], ["O", 0.9358, 0.4872, 0.4726], ["Hf", 0.1688, 0.1695, 0.8116], ["O", 0.9065, 0.5885, 0.8876], ["O", 0.9856, 0.0447, 0.8994], ["O", 0.2917, 0.5359, 0.7507], ["O", 0.4209, 0.4956, 0.8874], ["O", 0.2618, 0.8371, 0.7366], ["La", 0.1097, 0.4168, 0.5213], ["O", 0.4274, 0.6167, 0.6158], ["Hf", 0.3583, 0.6407, 0.9131], ["Hf", 0.4816, 0.9544, 0.5284], ["O", 0.2227, 0.8088, 0.4741], ["O", 0.4995, 0.0741, 0.8802], ["O", 0.3726, 0.3703, 0.9826], ["Hf", 0.9324, 0.0209, 0.6134], ["O", 0.5899, 0.4664, 0.4727], ["La", 0.1314, 0.1775, 0.7022], ["O", 0.7035, 0.5421, 0.5506], ["Hf", 0.1777, 0.8585, 0.6775], ["O", 0.8753, 0.4352, 0.731], ["Hf", 0.4029, 0.9898, 0.7302], ["La", 0.8112, 0.005, 0.7275], ["O", 0.9092, 0.351, 0.5436], ["Hf", 0.8811, 0.298, 0.7775], ["La", 0.9398, 0.3619, 0.6223], ["La", 0.8682, 0.6792, 0.8128], ["O", 0.4903, 0.1343, 0.5508], ["O", 0.3143, 0.5344, 0.5405], ["Hf", 0.3569, 0.7015, 0.5629], ["O", 0.4949, 0.6921, 0.955], ["Hf", 0.008, 0.2298, 0.9014], ["O", 0.7279, 0.0322, 0.8569], ["La", 0.093, 0.5375, 0.7236], ["O", 0.4219, 0.8982, 0.5892], ["Hf", 0.6078, 0.5375, 0.6099], ["La", 0.8252, 0.0841, 0.5132], ["La", 0.4123, 0.6392, 0.701], ["La", 0.4325, 0.3423, 0.5195], ["La", 0.5637, 0.265, 0.6959], ["O", 0.586, 0.0445, 0.7106], ["O", 0.0417, 0.9251, 0.7129], ["O", 0.7138, 0.0154, 0.9518], ["O", 0.8285, 0.4383, 0.8165], ["O", 0.54, 0.2276, 0.9523], ["O", 0.2769, 0.0125, 0.6706], ["O", 0.6679, 0.9332, 0.5339], ["O", 0.0227, 0.16, 0.6346], ["O", 0.3725, 0.8032, 0.8837], ["O", 0.2005, 0.6717, 0.6693], ["Hf", 0.3444, 0.3603, 0.7554], ["O", 0.2316, 0.2756, 0.4797], ["O", 0.7777, 0.6998, 0.7423], ["O", 0.5277, 0.1431, 0.6323], ["O", 0.1834, 0.7724, 0.5593], ["O", 0.6348, 0.1228, 0.4405], ["O", 0.0925, 0.3967, 0.9], ["O", 0.8865, 0.3895, 0.9873], ["O", 0.3382, 0.2613, 0.8148], ["O", 0.4648, 0.8392, 0.6922], ["O", 0.0597, 0.8874, 0.6292], ["O", 0.0076, 0.7074, 0.9589], ["La", 0.1612, 0.9067, 0.8974], ["O", 0.114, 0.9742, 0.8287], ["Hf", 0.6305, 0.2332, 0.5892], ["O", 0.9403, 0.1743, 0.7301], ["La", 0.2776, 0.4427, 0.6218], ["O", 0.5887, 0.2884, 0.8687], ["O", 0.1226, 0.6108, 0.4454], ["O", 0.1445, 0.3126, 0.7653], ["O", 0.4722, 0.972, 0.7879], ["O", 0.2359, 0.5544, 0.9586], ["La", 0.5347, 0.8786, 0.8507], ["Hf", 0.7738, 0.4179, 0.5061], ["Hf", 0.1034, 0.8828, 0.7715], ["O", 0.7342, 0.1994, 0.77], ["O", 0.8058, 0.9573, 0.6544], ["O", 0.7883, 0.1267, 0.5864], ["O", 0.2089, 0.0565, 0.7627], ["O", 0.3817, 0.3926, 0.6885], ["O", 0.6147, 0.5497, 0.6755], ["O", 0.7186, 0.7129, 0.4739], ["Hf", 0.1375, 0.9148, 0.5178], ["O", 0.3954, 0.3768, 0.4394], ["O", 0.9762, 0.1926, 0.8246], ["La", 0.72, 0.4523, 0.8796], ["O", 0.465, 0.9721, 0.4671], ["La", 0.7935, 0.751, 0.9213], ["La", 0.5907, 0.9176, 0.6405], ["La", 0.3146, 0.097, 0.5987], ["O", 0.3702, 0.8657, 0.9897], ["O", 0.6534, 0.7208, 0.6019], ["O", 0.7353, 0.549, 0.9532], ["O", 0.491, 0.7575, 0.5264]]}, "definitions": "The barrier for holes is the channel's valence edge less the insulator's, and that for electrons is the insulator's conduction edge less the channel's. By our own rule, the glass's valence edge passes over one filled level for every 20 anions, which in oxides usually puts it 0.2 to 0.7 eV under the highest, and with nitrogen can put it further. Its conduction edge passes over up to as many empty levels that are spread over fewer than ten atoms.", "run_times": ["r²SCAN and HSE06 on the channel's crystal in our DFT code (8 atoms): 26 s on 16 vCPUs (Intel Xeon).", "melt, quench and vibrations of the glass with PET-MAD, 6 runs (99 atoms): 818 to 2,254 s each on 4 vCPUs (AMD EPYC, Intel Xeon).", "r²SCAN relaxation of the glass in our DFT code, 6 runs (99 atoms): 129 to 934 s each on 16 vCPUs (AMD EPYC, Intel Xeon).", "levels of the glass in our DFT code, once with HSE06 and twice with dielectric-dependent PBE0, 6 runs (99 atoms): 466 to 1,230 s each on 16 vCPUs (AMD EPYC, Intel Xeon).", "melt and quench of the insulator on the channel with PET-MAD, 10 runs (214 atoms): 467 to 1,202 s each on 16 vCPUs (AMD EPYC, Intel Xeon).", "r²SCAN relaxation of the stack in our DFT code, 10 runs (214 atoms): 199 to 460 s each on 16 vCPUs (AMD EPYC, Intel Xeon)."]}